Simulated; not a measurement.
{"formula": "FrCaP", "space_group": "P4/nmm", "property": "refractive index and optical absorption", "method": {"name": "r²SCAN+rVV10 by independent particles, moved to HSE06's gap, without excitons, local fields, phonons or spin–orbit coupling", "program": "dft", "known_error": "In our tests on 54 crystals with direct gaps over 1.2 eV, it missed the refractive index measured below the gap by 3% on average, while Abbe numbers were about a quarter too high, and absorption near the edge was often only half the measured."}, "notes": ["The onsets share the error of HSE06's gap. In our tests on 150 semiconductors to which it gave 1 to 4 eV, HSE06 missed the measured gap by 0.3 eV on average, and was up to about 1 eV too narrow in ionic ones.", "The remaining notes are on the crystal's structure and ground state.", "Nearly all the compounds of Fr from which the hull is built are copies of like elements' compounds, so a missing competing phase is likelier than usual.", "The gap in r²SCAN+rVV10 is typically 20 to 30% too narrow, by our tests."], "structure": {"origin_choice": 2, "cell": {"a": 5.067, "c": 8.199}, "sites": [["Fr", "2c", 0.25, 0.25, 0.3732], ["Ca", "2a", 0.75, 0.25, 0], ["P", "2c", 0.25, 0.25, 0.83]], "relaxed_in": "r²SCAN+rVV10", "starting_structure": "a guess, made by putting other elements into another crystal's structure, with its cell estimated from like compounds, by learned potentials and a fit to DFT's volumes"}, "values": {"refractive_index_at_long_wavelengths": 2.43, "electronic_permittivity": 5.9, "refractive_index_at_589_nm": 2.76, "refractive_index_at_589_nm_by_polarisation": {"across c": 2.73, "along c": 2.81}, "birefringence_at_long_wavelengths": 0.039, "birefringence_at_589_nm": 0.076, "abbe_number": null, "onset_of_direct_absorption_at_1_per_μm_eV": 2.43, "onset_above_band_gap_eV": 0.35, "onset_of_direct_absorption_at_10_per_μm_eV": 2.74, "direct_absorption_at_589_nm_per_μm": 0, "efficiency_of_an_ideal_solar_cell_0.5_μm_thick_by_direct_absorption_percent": 11.5}, "ground_state": {"method": "r²SCAN+rVV10", "program": "dft", "energy_above_hull_meV_per_atom": 0, "magnetic_order": "none"}, "notes_on_the_results": {"notes": ["Every transition is moved up by 0.35 eV, which makes the least direct gap 2.37 eV, as in HSE06. The band gap in HSE06 is 2.09 eV, and without phonons nothing is absorbed between the two.", "The transition across r²SCAN+rVV10's least direct gap, at Γ, is weak: its Kane energy 2|p|²/m is 0.89 eV, as a mean over polarisations (1.3 across c and 0.00 along c). That is summed over the 2 transitions within about 0.03 eV of the lowest. The first transition at that point whose mean Kane energy is 1 eV or more lies 0.13 eV higher.", "Some polarisation reaches 1 per μm at 2.40 eV, and at 2.60 eV all of them do, a spread of 0.20 eV. By axis, it is first reached at 2.40 eV across c and 2.60 eV along c.", "Up to 9 eV, the mean ε₂, smoothed by 0.1 eV, has peaks of 8.5 at 3.6 eV, 10 at 4.2 eV and 2.5 at 7.2 eV.", "The mean index rises by 0.4538 from 656 to 486 nm, for an Abbe number of 3.9, which doesn't count, since the crystal absorbs at or near those wavelengths.", "Sunlight (AM1.5G) offers 12.7 mA/cm² above the band gap of 2.09 eV, of which a film 500 nm thick on a mirror, with no reflection at its front, absorbs 7.1 by direct transitions. With only the radiative loss of a perfect absorber with that gap, a film's efficiency would be 11.5%."]}, "run_times": {"this_property": ["HSE06 single point with band energies (6 atoms, 75 k-points, bands at 8 k-points): 10 s on 16 vCPUs (AMD EPYC).", "r²SCAN+rVV10 single point with independent-particle optics, 2 runs (6 atoms, 72 k-points): 18 s (1 k-point for the optics, 23 empty bands) and 67 s (47 empty bands, k·p interpolation between the k-points) on 4 vCPUs (Intel Xeon).", "Together these used 8.3 vCPU-minutes."]}}